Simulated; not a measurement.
{"step": "Cu(Me-amd)* → Cu(CH3NC(CH3)NCH2)* + H*", "covered_by": "CH3CH(CH2)CH3*, 4 in the cell, or 2.7 a nm²", "abbreviations": {"CH3CH(CH2)CH3": "isobutyl, C4H9", "Me-amd": "N,N'-dimethylacetamidinate, C4H9N2"}, "face": "θ-CuAl₂(001)", "about": "Part of a network of reactions for the thermal atomic layer deposition of CuAl2 on itself. The slab was cut from the crystal at rev-vdW-DF2's lattice (a = 6.044, c = 4.870 Å), and is 7.1 Å thick, with its lowest 55% of atoms held and Al outermost. In rev-vdW-DF2 it had the lowest surface energy of 29 endings of 9 low-index faces that aren't polar, each in its smallest cell, at chemical potentials midway between those of the film's equilibria with its two neighbouring solids. In rev-vdW-DF2's tests of this slab with Cl, CO and an adatom, a finer k-mesh than the energies' moved an energy of adsorption by up to 0.07 eV (5.8%), a wider cell (where the site was the same) by 0.02 eV (1.8%), and more held layers by 0.10 eV (8.0%), where the percentages are of those energies' mean size. The film is taken to be this form of the crystal, though it may grow in another, or be amorphous.", "method": "Plane-wave PAW DFT in our DFT code. rev-vdW-DF2 made the structures and vibrations, from starts that learned potentials proposed, and r²SCAN+rVV10, optB88-vdW and RPBE are single points on those structures. optB88-vdW is close kin to rev-vdW-DF2, so their agreement shows little. RPBE has no dispersion, so it binds large fragments too weakly, to the slab and to each other. A star marks what is adsorbed. Energies are electronic, with no zero-point energy unless they say so. PET-MAD ran with D3 dispersion. The slab is Al64Cu24, with its lowest 48 atoms held, in a cell of 1.46 nm² by 25 Å, with a dipole correction. Its k-mesh is 3×3 for structures and 3×3 for energies, which are extrapolated from a Gaussian smearing of 0.2 eV. Each energy had a search for lower electronic states. rev-vdW-DF2's also tested for a magnet, and the other methods have spin only where it found one. In a bond or a structure the slab's atoms are marked (s) and the layer's (l), and z is from the slab's highest atom under the layer alone. Atoms count as bonded within 1.22 times the sum of their covalent radii plus 0.1 Å, and hollows of different stacking aren't told apart. Wavenumbers are with the slab held still, so by the reduced mass the stretch of a bond to one of its atoms is too low, by up to about half where that atom is much the lighter. The layer is held still too, so the stretch of a heavy atom's bond to one of its light atoms can be several times too low. The layer's copies are spectators, and whatever the equation names is added to them. Every structure has that same count, which stay whole on the slab but are arranged anew, and its energy is taken against the layer alone, as its own search arranged it, which needn't be the lowest way. What is added can squeeze the spectators into the rest of a small cell, which can cost more than on a wide face at this coverage. Only a metal atom that is added, bare or in a complex, may bond to spectators, and not if one of its ligands is their like. Any other bond to one counts as another species, and so as another step. Whether such a layer would form, or last at a process's temperature, isn't tested here. Each reactant and product is at its lowest found, in a cell of its own with the whole layer. But Cu(Me-amd)* was sought by landing the free molecule, so a lower form may lie behind a barrier. A path may pass through such a form, and the values still count from the given one.", "the_layer_alone_in_rev-vdW-DF2": {"copies_by_their_bonds": {"C to 1 Al": 4}}, "search": "The learned potential PET-MAD began 18 scans and 40 guesses with the bonds half made, tried tops in 64 further arrangements of the spectators, and refined the lowest. A further search put DFT's top on the clean face among the spectators. DFT tried only the lowest few paths, and a lower one may exist. Moves between sites, of the spectators too, are taken to be faster than the step.", "known_errors": ["Against 15 barriers of small molecules on Ru, Rh, Ir and NiAl, derived from measurements (three are those of functionals that match molecular beams, one of them RPBE), the mean absolute error was 0.41 eV (46% of the mean size) in rev-vdW-DF2, 0.50 (55%) in r²SCAN+rVV10, 0.35 (39%) in optB88-vdW and 0.16 (18%) in RPBE. On average rev-vdW-DF2 put the 7 from the gas 0.56 eV (77%) too low, the 5 splittings on the surface 0.29 eV (31%) too low and the 3 recombinations 0.28 eV (22%) too high. In rev-vdW-DF2, 29 differences between them of over 0.2 eV (0.87 on average) were 58% off, and 86% had the right sign. So rev-vdW-DF2 missed our pass mark (0.2 eV and 25%, with differences under 50% off and 85% right in sign). RPBE met it. Trends between faces are barely tested. No measured case had a halogen, a precursor or a large ligand, or was on Mo or a silicide.", "In all 26 whole reactions that were checked against tabulated enthalpies (of metal halides, carbonyls and RuO₄), all four methods put the way from the gaseous precursor to the film too far uphill, by a mean 1.6 to 1.9 eV a molecule (47% to 57% of the mean size). Their spread doesn't show this error, and how it's shared among the steps is unknown.", "That check is of clean faces. Among spectators only two values were checked, water's binding among O on Ru and CO's barrier to burning among O on Rh (with 0.44 of a layer, against the measured 0.5), and the mean absolute error was 0.18 eV (20% of the mean size) in rev-vdW-DF2, 0.33 (37%) in r²SCAN+rVV10, 0.18 (21%) in optB88-vdW and 0.27 (30%) in RPBE. These are too few for a pass.", "A lower arrangement may exist. A fragment that is no step's reactant has seldom had such a start.", "Of 161 random states and tops on covered faces, a search twice as long from another seed found one lower by over 0.1 eV for 29 (18%), by 1.12 eV at most, and only a higher one for 25. It found one for 1 of the 2 that had none.", "In 14 random cases with no spin in the narrower cells, VASP's r²SCAN+rVV10 gave the saddles' heights over their two ends within 0.008 eV of this program's on average (1.0% of their mean size), and 0.04 eV at worst."], "outcome": "The top is a saddle that was converged on DFT's forces, with a negative curvature along its mode. DFT relaxations from its two sides gave the structures before and after it. Those could stop at 0.05 eV/Å, so either may be a shelf and no true minimum.", "top_above_the_reactants_eV": {"covered": {"rev-vdW-DF2": 0.91, "r²SCAN+rVV10": 0.8, "optB88-vdW": 0.93, "RPBE": 1.45, "range": "0.65 eV, 64% of their mean size (0.13 eV without RPBE)"}, "clean": {"rev-vdW-DF2": 0.68, "r²SCAN+rVV10": 0.56, "optB88-vdW": 0.64, "RPBE": 1.3}}, "top_above_the_free_molecule_eV": {"covered": {"rev-vdW-DF2": -3.5, "r²SCAN+rVV10": -4.25, "optB88-vdW": -3.67, "RPBE": -1.03, "range": "3.22 eV, 103% of their mean size (0.75 eV without RPBE)", "signs": "agree"}, "clean": {"rev-vdW-DF2": -3.74, "r²SCAN+rVV10": -4.27, "optB88-vdW": -3.85, "RPBE": -2.11}}, "rise_of_the_top_from_the_clean_face_eV": {"rev-vdW-DF2": 0.23, "r²SCAN+rVV10": 0.02, "optB88-vdW": 0.18, "RPBE": 1.08, "range": "1.06 eV, 281% of their mean size (0.21 eV without RPBE)", "signs": "too near zero to tell"}, "entrance": "PET-MAD pressed the molecule through the layer onto the slab and lifted it off in several ways, and DFT relaxed only the highest point of the lowest one or two, with the height of its centre held and springs that keep its bonds from stretching far, which can raise it. A point whose layer then moved by over 0.8 Å is passed over, so the easiest way in may be lower. It lay 6.7 Å from the slab, and at -0.58 eV against the free molecule in rev-vdW-DF2. So no clear barrier over the gas was seen, but the potential may hide one further in. The layer moved by up to 0.4 Å in that relaxation, so a point further in may lie higher.", "rates": {"about": "By transition-state theory, at kT/h over the highest in free energy of the top and the two sides, with no tunnelling, diffusion or count of equivalent paths. Where two fragments meet, a constant is per site, and is to be multiplied by both coverages. The adsorbate's atoms vibrate harmonically on a rigid slab, with imaginary modes and those under 50 cm⁻¹ raised to that, which understates the entropy of what is loosely bound. They leave out the layer's own vibrations and the entropy of its arrangements. The products apart have no energy here, so no rise to them is counted.", "°C": [200, 300, 400], "forward": {"rev-vdW-DF2_zero_point_change_to_the_top_eV": -0.22, "rev-vdW-DF2_prefactor_over_the_top_at_300_°C_per_s": "8.5e+11", "log10_rate_constant_per_s": {"rev-vdW-DF2": [4.6, 5.9, 6.8], "r²SCAN+rVV10": [5.7, 6.8, 7.6], "optB88-vdW": [4.3, 5.7, 6.6], "RPBE": [-1.3, 1.1, 2.7], "range": [7.0, 5.7, 4.9], "range_without_RPBE": [1.4, 1.1, 1.0]}}, "from_the_gas": {"about": "Of an ideal gas that is trapped at every collision, and then either leaves or takes this step, on 15 sites a nm². It assumes a free way to where the path begins, which may be a ready hole in the layer, so the real chance may be orders of magnitude lower.", "collisions_per_site_and_s_at_10_Pa": [6600.0, 6000.0, 5600.0], "log10_chance_per_collision_if_the_way_in_is_free": {"rev-vdW-DF2": [0.0, 0.0, 0.0], "r²SCAN+rVV10": [0.0, 0.0, 0.0], "optB88-vdW": [0.0, 0.0, 0.0], "RPBE": [0.0, 0.0, -0.3], "range": [0.0, 0.0, 0.3], "range_without_RPBE": [0.0, 0.0, 0.0]}}}, "in_rev-vdW-DF2": {"apart": {"Cu(Me-amd)*": "Cu to 4 Al and 2 Cu; N to 1 Al"}, "along_the_path": {"before": {"eV_against_the_top_on_the_structures_mesh": -0.58, "parting_C13–H16_Å": 1.12, "bonded": "Cu to 5 Al and 2 Cu; N to 1 Al (×2); C to 1 Al"}, "top": {"eV_against_the_top_on_the_structures_mesh": 0.0, "parting_C13–H16_Å": 1.69, "bonded": "Cu to 5 Al and 2 Cu; N to 1 Al (×2); C to 1 Al; H to 1 Al"}, "after": {"eV_against_the_top_on_the_structures_mesh": -0.18, "parting_C13–H16_Å": 2.76, "bonded": "Cu to 5 Al and 2 Cu; N to 1 Al (×2); C to 1 Al; H to 1 Al"}}, "at_the_top": {"bonds_to_the_slab_Å": {"Cu1–Al(s)": [2.37, 2.4, 2.46, 2.5, 2.83], "Cu1–Cu(s)": [2.55, 2.7], "N6–Al(s)": [1.91], "C7–Al(s)": [2.11], "N12–Al(s)": [1.97], "H16–Al(s)": [1.73]}, "own_bonds_Å": {"Cu1–N6": 2.12, "C2–N6": 1.48, "N6–C7": 1.48, "C7–C8": 1.53, "C7–N12": 1.47, "N12–C13": 1.33}, "bader_charge_e": -3.01, "bader_charges_e": {"Cu1": -0.86, "C2": 0.29, "N6": -1.3, "C7": 0.08, "C8": 0.01, "N12": -1.36, "C13": 0.52}, "work_function_eV": {"the_layer_alone": 4.04, "with_it": 3.69}, "wavenumbers_cm-1": "633i 97 131 154 166 179 194 212 225 259 271 295 307 324 370 475 504 511 600 674 747 851 886 924 992 1026 1062 1086 1096 1147 1196 1268 1344 1380 1392 1419 1430 1438 1450 1493 2900 2907 2959 2974 2996 3002 3019 3111", "to_the_nearest_spectators_Å": ["H4–H(l) 2.09", "H15–H(l) 2.36", "H10–H(l) 2.44"], "structure_Å": "Cu1 0.00 0.00 -0.74; C2 0.41 -0.61 2.16; H3 1.08 -0.84 3.01; H4 -0.01 -1.56 1.80; H5 -0.42 0.02 2.54; N6 1.12 0.07 1.06; C7 1.57 1.44 1.39; C8 2.52 1.46 2.59; H9 3.03 2.43 2.70; H10 3.31 0.71 2.44; H11 2.01 1.24 3.55; N12 0.38 2.28 1.56; C13 0.45 3.40 2.27; H14 1.19 3.50 3.07; H15 -0.45 4.01 2.34; H16 1.26 4.58 1.37; Al(s) -0.40 -0.55 -3.01; Al(s) 1.49 1.33 -2.74; Cu(s) 0.58 -2.54 -1.46; Cu(s) -2.42 0.44 -1.40; Al(s) 2.19 -0.96 -0.15; Al(s) -1.72 -1.81 -0.66; Al(s) -0.86 2.10 0.05; Al(s) 2.50 2.25 -0.32; Al(s) 1.88 4.96 -0.20; H(l) 0.30 -3.61 2.02; H(l) -2.48 3.82 3.54; H(l) 5.52 -0.31 2.28"}}, "doubts": ["Some of these results are doubtful; see the notes after them."], "notes_on_the_results": {"doubts": ["Cu(Me-amd)*, with the layer, moves an atom of the slab by about 1.24 Å, so it doesn't simply lie on the face as that was cut.", "In rev-vdW-DF2 1 of 5 starts of Cu(Me-amd)* on the clean face didn't stay as they were. The lowest of those became Cu* + Me-amd*, 0.28 eV below the given state, which may be short-lived.", "The top, with the layer, moves an atom of the slab by about 1.11 Å, so it doesn't simply lie on the face as that was cut.", "The clean face's top moves an atom of the slab by 1.03 Å, so it doesn't simply lie on the face as that was cut."]}, "run_times": ["a search for a fragment's layers with the learned potential PET-MAD (218 atoms): 6,334 s on 16 vCPUs (AMD EPYC).", "anneals by molecular dynamics, and relaxations with a learned potential, and not DFT (140 atoms): 157 s on one shared H100.", "relaxations with a learned potential, and not DFT (140 atoms): 2 s on one shared H100.", "rev-vdW-DF2 relaxation of a slab in our DFT code, 5 runs (140 atoms): 161 to 1,353 s each on 16 vCPUs (AMD EPYC, Intel Xeon).", "rev-vdW-DF2 single point on a slab in our DFT code, with a search for lower electronic states, 4 runs (140 to 156 atoms): 39 to 704 s each on 16 vCPUs (AMD EPYC, Intel Xeon).", "a search for a fragment's poses with the learned potential PET-MAD (104 atoms): 930 s on 16 vCPUs (AMD EPYC).", "a search for a step's saddles with the learned potential PET-MAD, 3 runs (104 to 156 atoms): 1,147 to 2,830 s each on 16 vCPUs (AMD EPYC, Intel Xeon).", "a search for a fragment's poses among spectators with the learned potential PET-MAD (156 atoms): 3,327 s on 16 vCPUs (Intel Xeon).", "rev-vdW-DF2 search for a saddle and its ends in our DFT code, with the learned potential PET-MAD choosing the steps, 3 runs (156 atoms): 480 to 2,275 s each on 32 vCPUs (AMD EPYC, Intel Xeon).", "r²SCAN+rVV10 single point on a slab in our DFT code, with a search for lower electronic states, 2 runs (140 to 156 atoms): 158 to 598 s each on 16 vCPUs (AMD EPYC, Intel Xeon).", "optB88-vdW single point on a slab in our DFT code, with a search for lower electronic states, 2 runs (140 to 156 atoms): 92 to 155 s each on 16 vCPUs (Intel Xeon).", "RPBE single point on a slab in our DFT code, with a search for lower electronic states, 2 runs (140 to 156 atoms): 40 to 61 s each on 16 vCPUs (AMD EPYC, Intel Xeon).", "rev-vdW-DF2 force constants of an adsorbate by finite differences in our DFT code, 3 runs (156 atoms): 2,120 to 3,202 s each on 16 vCPUs (Intel Xeon)."]}